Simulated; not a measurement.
{"formula": "Mg2PtGa3", "space_group": "P6_3/mmc", "property": "Bader charges", "method": {"name": "r²SCAN, with Bader's analysis of the density", "program": "our DFT code", "known_error": "In our tests on over 100 crystals, our DFT code's and VASP's mean charges of an element differed by 0.01 e in the median, and by about 0.3 e at most, in perchlorates, where our DFT code's match a calculation with all the electrons."}, "notes": ["A Bader charge is not an oxidation state: in a salt it's usually smaller, and in an alloy it also counts how the atoms share the space.", "Our own script averages the atoms' charges, and gives any maximum of the density on a bond between two like atoms of a non-metal or metalloid to those atoms.", "Electrons between the atoms, as in an electride, count as an atom's unless the density has a maximum there.", "The values leave out spin–orbit coupling."], "structure": {"cell": {"a": 5.214, "c": 8.487}, "sites": [["Mg", "4f", "1/3", "2/3", 0.0616], ["Pt", "2a", 0, 0, 0], ["Ga", "6h", 0.83, 0.66, 0.25]], "relaxed_in": "r²SCAN", "starting_structure": "a calculated one from the Alexandria database"}, "values": {"mean_charges_e": {"Mg": 1.61, "Pt": -2.06, "Ga": -0.39}, "mean_basin_volumes_Å3": {"Mg": 6.4, "Pt": 29.1, "Ga": 19.3}}, "ground_state": {"method": "r²SCAN", "program": "our DFT code", "energy_above_hull_meV_per_atom": 17, "magnetic_order": "none"}, "run_times": {"this_property": ["Our DFT code, r²SCAN single point with Bader charges (12 atoms, 600 k-points): 32 s on 4 vCPUs (AMD EPYC)."]}}